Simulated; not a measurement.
{"formula": "Sr2CoReO6", "space_group": "R-3", "property": "Bader charges", "method": {"name": "r²SCAN+U (U = 2.3 eV on Co), with Bader's analysis of the density", "program": "our DFT code", "known_error": "In our tests on over 100 crystals, our DFT code's and VASP's mean charges of an element differed by 0.01 e in the median, and by about 0.3 e at most, in perchlorates, where our DFT code's match a calculation with all the electrons."}, "notes": ["A Bader charge is not an oxidation state: in a salt it's usually smaller, and in an alloy it also counts how the atoms share the space.", "Our own script averages the atoms' charges, and gives any maximum of the density on a bond between two like atoms of a non-metal or metalloid to those atoms.", "Electrons between the atoms, as in an electride, count as an atom's unless the density has a maximum there.", "The values leave out spin–orbit coupling.", "The remaining notes are on the crystal's structure and ground state.", "The magnetic orders were compared without spin–orbit coupling, which is strong on Re, and can change which is lowest.", "r²SCAN+U can choose the wrong magnetic order, or give one to a crystal that really has none.", "With a U, an order of the d orbitals can distort a crystal far more than it really does."], "caution": "The crystal's structure or ground state is in some doubt; see the notes after the results.", "values": {"mean_charges_e": {"Sr": 1.64, "Co": 1.44, "Re": 2.81, "O": -1.26}, "mean_basin_volumes_Å3": {"Sr": 15.7, "Co": 8.6, "Re": 9.1, "O": 12.4}}, "structure": {"cell": {"a": 5.625, "c": 13.525}, "sites": [["Sr", "6c", 0, 0, 0.2504], ["Co", "3a", 0, 0, 0], ["Re", "3b", 0, 0, 0.5], ["O", "18f", 0.0135, 0.4615, 0.2465]], "relaxed_in": "r²SCAN+U (U = 2.3 eV on Co)", "starting_structure": "a measured one from the Crystallography Open Database"}, "ground_state": {"method": "r²SCAN+U", "program": "our DFT code", "energy_above_hull_meV_per_atom": 0, "magnetic_order": "ferrimagnetic"}, "notes_on_the_results": {"notes": ["The remaining notes are on the crystal's structure and ground state.", "The crystal's relaxation began in space group I4/m with 10 atoms in the primitive cell, and didn't keep that symmetry.", "The lowest calculated mixture of competing phases rests on the fitted energy of Co, with which that metal's compounds are usually off by 0.1 eV for each of its atoms, and seldom by over 0.3. Alloys and other metal-rich compounds of Co are left out in r²SCAN+U, and one of them might lower the mixture.", "The crystal comes out as a metal with its U, which suits insulators: a U favours moments, and an order of charges or orbitals that would open a gap can be missed.", "Spin–orbit coupling takes the ground state's density of states at the Fermi level from 0.11 to 0.15 per eV per atom."]}, "run_times": {"this_property": ["Our DFT code, r²SCAN+U single point with Bader charges (10 atoms, 810 k-points, spin-polarised): 96 s on 16 vCPUs (AMD EPYC)."]}}